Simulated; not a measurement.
{"material": "amorphous Ge₀.₉Be₀.₁O₁.₉ on 4H-SiC", "family": "amorphous insulators on GaN and silicon carbide", "design": {"channel": "4H-SiC", "host": "Ge", "guest": "Be", "share": 0.1, "nitrogen": 0}, "what": "one periodic stack of amorphous Ge₀.₉Be₀.₁O₁.₉ and 4H-SiC(0001), with two interfaces", "formula": "Be4C120Ge34H24O84Si120", "method": "Quenched from the melt with the learned potential PET-MAD, and partly relaxed in r²SCAN with the channel's inner planes held. The barriers use this stack's line-up, HSE06 edges for the channel, and dielectric-dependent PBE0 edges for the vibrating glass. The channel is two mirrored halves, whose backs are capped with hydrogen and face each other across a gap.", "check_against_measurements": {"summary": "Barriers for holes were compared with 18 photoemission values from three groups, mostly of simple oxides on GaN. A change of insulator within one group's values was 0.63 eV off, against 1.03 eV for predicting no change, but among the metal oxides alone it was hardly better than predicting no change. Barriers for electrons failed the same check (1.6 eV off, no better than no change), and oxynitrides, the interface's own dipole and the other properties are unchecked.", "properties": {"barrier for holes": {"bar": "missed, with an error in a change of 0.63 eV, where 0.5 was allowed and predicting no change gives 1.03", "least_change_taken_as_resolved": "0.65 eV"}}, "failed": {"barrier for electrons": "an error in a change of 1.63 eV, against a bar of 0.50 and 1.60 for predicting no change"}}, "known_limit": "Against 12 measured cases on GaN and SiC, ten of this method's conduction edges were within about 0.8 eV, as often high as low. MgO's was about 3 eV too low, and that of an oxide of Al and Ti 1.5 eV too high. So a change in the barrier for electrons between insulators was no better than predicting none.", "caveats": ["By our own rule, a cell is partly crystallised if its cations' strongest Bragg peak is over half a perfect crystal's. Glassy ones have 0.15 to 0.4 of it, and some lie between.", "The hybrid's gaps of these glasses can miss those of real films by about 2 eV either way. Silica's is 9.9 eV against a measured 8.9 (Afanas'ev and Stesmans, 2000), and MgO's barriers on GaN are 2.3 eV for holes and 0.1 for electrons, against a measured 1.2 and 2.8 (Supardan and colleagues, 2019)."], "quench_ps": 13.8, "partly_crystallised": false, "strongest_bragg_peak_of_the_cations": 0.213, "barriers_ev": {"electrons": 1.26, "holes": 2.352}, "r2scan_gap_at_one_k_point_ev": 0.02, "largest_force_left_ev_angstrom": 0.066, "structure_from_learned_potential": {"lattice_angstrom": [[9.228, 5.328, 0.0], [-9.228, 5.328, 0.0], [0.0, 0.0, 49.239]], "sites_fractional": [["Si", 0.0017, 0.5033, 0.5561], ["Si", 0.1671, 0.8338, 0.5568], ["Si", 0.0024, 0.0054, 0.5555], ["Si", 0.1672, 0.3337, 0.5562], ["Si", 0.3336, 0.6698, 0.5567], ["Si", 0.3331, 0.1687, 0.5558], ["Si", 0.5028, 0.5028, 0.5567], ["Si", 0.6711, 0.8364, 0.5568], ["Si", 0.5027, 0.0052, 0.5577], ["Si", 0.6672, 0.3382, 0.5561], ["Si", 0.8332, 0.6683, 0.5562], ["Si", 0.8302, 0.1715, 0.558], ["C", 0.1678, 0.6689, 0.5429], ["C", 0.3344, 0.001, 0.5444], ["C", 0.1684, 0.1694, 0.5423], ["C", 0.3351, 0.5027, 0.5446], ["C", 0.5025, 0.8369, 0.5448], ["C", 0.5002, 0.3355, 0.5434], ["C", 0.6676, 0.6691, 0.5433], ["C", 0.8343, 0.0055, 0.5442], ["C", 0.6662, 0.1706, 0.5439], ["C", 0.8347, 0.5024, 0.5433], ["C", 0.0005, 0.8355, 0.5442], ["C", 0.9994, 0.3344, 0.5444], ["Si", 0.1668, 0.667, 0.5052], ["Si", 0.3336, 0.9999, 0.5058], ["Si", 0.1669, 0.1672, 0.5049], ["Si", 0.3338, 0.5005, 0.5058], ["Si", 0.5004, 0.834, 0.506], ["Si", 0.4999, 0.3337, 0.5054], ["Si", 0.6666, 0.667, 0.5054], ["Si", 0.8333, 0.0013, 0.5057], ["Si", 0.6665, 0.1672, 0.5056], ["Si", 0.8336, 0.5003, 0.5053], ["Si", 0.0, 0.8334, 0.5056], ["Si", 0.9995, 0.333, 0.5058], ["C", 0.1667, 0.5, 0.4927], ["C", 0.3333, 0.8333, 0.4927], ["C", 0.1667, 1.0, 0.4927], ["C", 0.3333, 0.3333, 0.4927], ["C", 0.5, 0.6667, 0.4927], ["C", 0.5, 0.1667, 0.4927], ["C", 0.6667, 0.5, 0.4927], ["C", 0.8333, 0.8333, 0.4927], ["C", 0.6667, 1.0, 0.4927], ["C", 0.8333, 0.3333, 0.4927], ["C", 0.0, 0.6667, 0.4927], ["C", 0.0, 0.1667, 0.4927], ["Si", 0.1667, 0.5, 0.4543], ["Si", 0.3333, 0.8333, 0.4543], ["Si", 0.1667, 1.0, 0.4543], ["Si", 0.3333, 0.3333, 0.4543], ["Si", 0.5, 0.6667, 0.4543], ["Si", 0.5, 0.1667, 0.4543], ["Si", 0.6667, 0.5, 0.4543], ["Si", 0.8333, 0.8333, 0.4543], ["Si", 0.6667, 1.0, 0.4543], ["Si", 0.8333, 0.3333, 0.4543], ["Si", 0.0, 0.6667, 0.4543], ["Si", 0.0, 0.1667, 0.4543], ["C", 0.1667, 0.6667, 0.4415], ["C", 0.3333, 0.0, 0.4415], ["C", 0.1667, 0.1667, 0.4415], ["C", 0.3333, 0.5, 0.4415], ["C", 0.5, 0.8333, 0.4415], ["C", 0.5, 0.3333, 0.4415], ["C", 0.6667, 0.6667, 0.4415], ["C", 0.8333, 0.0, 0.4415], ["C", 0.6667, 0.1667, 0.4415], ["C", 0.8333, 0.5, 0.4415], ["C", 0.0, 0.8333, 0.4415], ["C", 0.0, 0.3333, 0.4415], ["Si", 0.1667, 0.6667, 0.4031], ["Si", 0.3333, 0.0, 0.4031], ["Si", 0.1667, 0.1667, 0.4031], ["Si", 0.3333, 0.5, 0.4031], ["Si", 0.5, 0.8333, 0.4031], ["Si", 0.5, 0.3333, 0.4031], ["Si", 0.6667, 0.6667, 0.4031], ["Si", 0.8333, 0.0, 0.4031], ["Si", 0.6667, 0.1667, 0.4031], ["Si", 0.8333, 0.5, 0.4031], ["Si", 0.0, 0.8333, 0.4031], ["Si", 0.0, 0.3333, 0.4031], ["C", 1.0, 0.5, 0.3905], ["C", 0.1667, 0.8333, 0.3905], ["C", 0.0, 0.0, 0.3905], ["C", 0.1667, 0.3333, 0.3905], ["C", 0.3333, 0.6667, 0.3905], ["C", 0.3333, 0.1667, 0.3905], ["C", 0.5, 0.5, 0.3905], ["C", 0.6667, 0.8333, 0.3905], ["C", 0.5, 1.0, 0.3905], ["C", 0.6667, 0.3333, 0.3905], ["C", 0.8333, 0.6667, 0.3905], ["C", 0.8333, 0.1667, 0.3905], ["Si", 1.0, 0.5, 0.352], ["Si", 0.1667, 0.8333, 0.352], ["Si", 0.0, 0.0, 0.352], ["Si", 0.1667, 0.3333, 0.352], ["Si", 0.3333, 0.6667, 0.352], ["Si", 0.3333, 0.1667, 0.352], ["Si", 0.5, 0.5, 0.352], ["Si", 0.6667, 0.8333, 0.352], ["Si", 0.5, 1.0, 0.352], ["Si", 0.6667, 0.3333, 0.352], ["Si", 0.8333, 0.6667, 0.352], ["Si", 0.8333, 0.1667, 0.352], ["C", 0.1667, 0.6667, 0.3392], ["C", 0.3333, 0.0, 0.3392], ["C", 0.1667, 0.1667, 0.3392], ["C", 0.3333, 0.5, 0.3392], ["C", 0.5, 0.8333, 0.3392], ["C", 0.5, 0.3333, 0.3392], ["C", 0.6667, 0.6667, 0.3392], ["C", 0.8333, 0.0, 0.3392], ["C", 0.6667, 0.1667, 0.3392], ["C", 0.8333, 0.5, 0.3392], ["C", 0.0, 0.8333, 0.3392], ["C", 0.0, 0.3333, 0.3392], ["H", 0.1667, 0.6667, 0.3175], ["H", 0.3333, 0.0, 0.3175], ["H", 0.1667, 0.1667, 0.3175], ["H", 0.3333, 0.5, 0.3175], ["H", 0.5, 0.8333, 0.3175], ["H", 0.5, 0.3333, 0.3175], ["H", 0.6667, 0.6667, 0.3175], ["H", 0.8333, 0.0, 0.3175], ["H", 0.6667, 0.1667, 0.3175], ["H", 0.8333, 0.5, 0.3175], ["H", 0.0, 0.8333, 0.3175], ["H", 0.0, 0.3333, 0.3175], ["Si", 0.9988, 0.4968, 0.9995], ["Si", 0.1606, 0.8339, 0.9987], ["Si", 0.0049, 0.0088, 0.9994], ["Si", 0.1664, 0.3379, 0.9999], ["Si", 0.3314, 0.6688, 0.0009], ["Si", 0.3374, 0.1686, 0.9985], ["Si", 0.4993, 0.5025, 0.0004], ["Si", 0.6634, 0.8326, 0.999], ["Si", 0.5005, 0.0016, 0.0001], ["Si", 0.6673, 0.3356, 0.9996], ["Si", 0.8325, 0.6738, 0.0008], ["Si", 0.8357, 0.1732, 0.9995], ["C", 0.1636, 0.6684, 0.0121], ["C", 0.331, 0.9994, 0.0121], ["C", 0.1721, 0.1722, 0.0122], ["C", 0.3328, 0.5022, 0.0135], ["C", 0.5, 0.836, 0.0131], ["C", 0.5005, 0.3356, 0.0125], ["C", 0.6649, 0.6687, 0.0135], ["C", 0.8325, 0.0015, 0.0112], ["C", 0.6671, 0.1691, 0.013], ["C", 0.8335, 0.5034, 0.0119], ["C", 0.0004, 0.8394, 0.0132], ["C", 0.0007, 0.3347, 0.0141], ["Si", 0.1659, 0.667, 0.0506], ["Si", 0.3325, 0.9996, 0.0505], ["Si", 0.1681, 0.1677, 0.0506], ["Si", 0.333, 0.5, 0.0512], ["Si", 0.5003, 0.834, 0.0511], ["Si", 0.4998, 0.3335, 0.0508], ["Si", 0.6662, 0.6671, 0.0512], ["Si", 0.833, 1.0, 0.0503], ["Si", 0.667, 0.1671, 0.0509], ["Si", 0.8332, 0.5002, 0.0506], ["Si", 0.0004, 0.8347, 0.051], ["Si", 0.0001, 0.3336, 0.0513], ["C", 0.1667, 0.5, 0.0638], ["C", 0.3333, 0.8333, 0.0638], ["C", 0.1667, 1.0, 0.0638], ["C", 0.3333, 0.3333, 0.0638], ["C", 0.5, 0.6667, 0.0638], ["C", 0.5, 0.1667, 0.0638], ["C", 0.6667, 0.5, 0.0638], ["C", 0.8333, 0.8333, 0.0638], ["C", 0.6667, 1.0, 0.0638], ["C", 0.8333, 0.3333, 0.0638], ["C", 0.0, 0.6667, 0.0638], ["C", 0.0, 0.1667, 0.0638], ["Si", 0.1667, 0.5, 0.1023], ["Si", 0.3333, 0.8333, 0.1023], ["Si", 0.1667, 1.0, 0.1023], ["Si", 0.3333, 0.3333, 0.1023], ["Si", 0.5, 0.6667, 0.1023], ["Si", 0.5, 0.1667, 0.1023], ["Si", 0.6667, 0.5, 0.1023], ["Si", 0.8333, 0.8333, 0.1023], ["Si", 0.6667, 1.0, 0.1023], ["Si", 0.8333, 0.3333, 0.1023], ["Si", 0.0, 0.6667, 0.1023], ["Si", 0.0, 0.1667, 0.1023], ["C", 0.1667, 0.6667, 0.1151], ["C", 0.3333, 0.0, 0.1151], ["C", 0.1667, 0.1667, 0.1151], ["C", 0.3333, 0.5, 0.1151], ["C", 0.5, 0.8333, 0.1151], ["C", 0.5, 0.3333, 0.1151], ["C", 0.6667, 0.6667, 0.1151], ["C", 0.8333, 0.0, 0.1151], ["C", 0.6667, 0.1667, 0.1151], ["C", 0.8333, 0.5, 0.1151], ["C", 0.0, 0.8333, 0.1151], ["C", 0.0, 0.3333, 0.1151], ["Si", 0.1667, 0.6667, 0.1534], ["Si", 0.3333, 0.0, 0.1534], ["Si", 0.1667, 0.1667, 0.1534], ["Si", 0.3333, 0.5, 0.1534], ["Si", 0.5, 0.8333, 0.1534], ["Si", 0.5, 0.3333, 0.1534], ["Si", 0.6667, 0.6667, 0.1534], ["Si", 0.8333, 0.0, 0.1534], ["Si", 0.6667, 0.1667, 0.1534], ["Si", 0.8333, 0.5, 0.1534], ["Si", 0.0, 0.8333, 0.1534], ["Si", 0.0, 0.3333, 0.1534], ["C", 1.0, 0.5, 0.1661], ["C", 0.1667, 0.8333, 0.1661], ["C", 0.0, 0.0, 0.1661], ["C", 0.1667, 0.3333, 0.1661], ["C", 0.3333, 0.6667, 0.1661], ["C", 0.3333, 0.1667, 0.1661], ["C", 0.5, 0.5, 0.1661], ["C", 0.6667, 0.8333, 0.1661], ["C", 0.5, 1.0, 0.1661], ["C", 0.6667, 0.3333, 0.1661], ["C", 0.8333, 0.6667, 0.1661], ["C", 0.8333, 0.1667, 0.1661], ["Si", 1.0, 0.5, 0.2045], ["Si", 0.1667, 0.8333, 0.2045], ["Si", 0.0, 0.0, 0.2045], ["Si", 0.1667, 0.3333, 0.2045], ["Si", 0.3333, 0.6667, 0.2045], ["Si", 0.3333, 0.1667, 0.2045], ["Si", 0.5, 0.5, 0.2045], ["Si", 0.6667, 0.8333, 0.2045], ["Si", 0.5, 1.0, 0.2045], ["Si", 0.6667, 0.3333, 0.2045], ["Si", 0.8333, 0.6667, 0.2045], ["Si", 0.8333, 0.1667, 0.2045], ["C", 0.1667, 0.6667, 0.2174], ["C", 0.3333, 0.0, 0.2174], ["C", 0.1667, 0.1667, 0.2174], ["C", 0.3333, 0.5, 0.2174], ["C", 0.5, 0.8333, 0.2174], ["C", 0.5, 0.3333, 0.2174], ["C", 0.6667, 0.6667, 0.2174], ["C", 0.8333, 0.0, 0.2174], ["C", 0.6667, 0.1667, 0.2174], ["C", 0.8333, 0.5, 0.2174], ["C", 0.0, 0.8333, 0.2174], ["C", 0.0, 0.3333, 0.2174], ["H", 0.1667, 0.6667, 0.2391], ["H", 0.3333, 0.0, 0.2391], ["H", 0.1667, 0.1667, 0.2391], ["H", 0.3333, 0.5, 0.2391], ["H", 0.5, 0.8333, 0.2391], ["H", 0.5, 0.3333, 0.2391], ["H", 0.6667, 0.6667, 0.2391], ["H", 0.8333, 0.0, 0.2391], ["H", 0.6667, 0.1667, 0.2391], ["H", 0.8333, 0.5, 0.2391], ["H", 0.0, 0.8333, 0.2391], ["H", 0.0, 0.3333, 0.2391], ["Ge", 0.8808, 0.1789, 0.8559], ["Ge", 0.2976, 0.9988, 0.6791], ["O", 0.2274, 0.8917, 0.857], ["O", 0.6116, 0.7036, 0.6398], ["Ge", 0.4845, 0.6587, 0.9522], ["Ge", 0.7861, 0.0435, 0.6999], ["O", 0.9639, 0.8908, 0.9223], ["O", 0.2472, 0.7351, 0.75], ["O", 0.1379, 0.8286, 0.9655], ["Ge", 0.168, 0.1672, 0.6034], ["O", 0.1695, 0.9763, 0.8072], ["Ge", 0.0081, 0.3346, 0.9482], ["O", 0.2399, 0.3864, 0.8251], ["O", 0.2418, 0.0025, 0.7501], ["O", 0.9949, 0.37, 0.8554], ["O", 0.7212, 0.5217, 0.6392], ["O", 0.2708, 0.7447, 0.9022], ["O", 0.3388, 0.669, 0.9682], ["Ge", 0.1908, 0.5476, 0.6603], ["O", 0.5332, 0.1542, 0.9169], ["Be", 0.2095, 0.3452, 0.7163], ["O", 0.2429, 0.3936, 0.8791], ["O", 0.9813, 0.1944, 0.9242], ["O", 0.902, 0.4685, 0.7253], ["O", 0.685, 0.4048, 0.6854], ["O", 0.5217, 0.5418, 0.6857], ["O", 0.2836, 0.1765, 0.8558], ["O", 0.3545, 0.9225, 0.7071], ["O", 0.0156, 0.0199, 0.5883], ["Ge", 0.5135, 0.1658, 0.9512], ["O", 0.1672, 0.3194, 0.5892], ["O", 0.0267, 0.4362, 0.6755], ["O", 0.8209, 0.6561, 0.5893], ["O", 0.1707, 0.1642, 0.6379], ["O", 0.0302, 0.2444, 0.727], ["Ge", 0.2008, 0.7321, 0.8704], ["O", 0.9288, 0.6249, 0.9267], ["O", 0.6179, 0.2435, 0.7394], ["O", 0.8151, 0.1337, 0.8237], ["O", 0.4274, 0.6295, 0.9198], ["Ge", 0.9808, 0.5277, 0.907], ["O", 0.1786, 0.4905, 0.7202], ["O", 0.2629, 0.4649, 0.6399], ["Ge", 0.1748, 0.0637, 0.7764], ["O", 0.617, 0.9087, 0.687], ["O", 0.3204, 0.1675, 0.5889], ["Ge", 0.6708, 0.5058, 0.605], ["O", 0.1574, 0.3408, 0.967], ["O", 0.9032, 0.8969, 0.6328], ["O", 0.8494, 0.1928, 0.967], ["O", 0.0274, 0.2646, 0.7839], ["Ge", 0.0419, 0.0743, 0.9318], ["Ge", 0.9486, 0.9096, 0.6676], ["Be", 0.8706, 0.1988, 0.7967], ["O", 0.8316, 0.698, 0.9685], ["O", 0.1149, 0.926, 0.6767], ["Be", 0.644, 0.1363, 0.7555], ["O", 0.8269, 0.7385, 0.6812], ["O", 0.5187, 0.5041, 0.5899], ["O", 0.1119, 0.4874, 0.9217], ["O", 0.6337, 0.3307, 0.871], ["Ge", 0.5631, 0.2948, 0.6604], ["O", 0.5127, 0.9869, 0.7595], ["O", 0.3478, 0.384, 0.7327], ["Ge", 0.3472, 0.9217, 0.7458], ["O", 0.4685, 0.139, 0.8284], ["O", 0.731, 0.1223, 0.8778], ["Ge", 0.2137, 0.3617, 0.7903], ["O", 0.6835, 0.8392, 0.5894], ["O", 0.2852, 0.2499, 0.7827], ["O", 0.154, 0.658, 0.6385], ["O", 0.6662, 0.5312, 0.7328], ["O", 0.6679, 0.3521, 0.5895], ["O", 0.2895, 0.5349, 0.7773], ["Ge", 0.9232, 0.119, 0.7531], ["Ge", 0.3016, 0.6067, 0.7449], ["O", 0.0265, 0.0259, 0.9668], ["Ge", 0.1738, 0.205, 0.8788], ["Ge", 0.5082, 0.53, 0.7222], ["Ge", 0.6693, 0.6187, 0.6638], ["O", 0.3577, 0.1665, 0.9652], ["O", 0.512, 0.0202, 0.5909], ["Ge", 0.9779, 0.775, 0.9457], ["O", 0.013, 0.5153, 0.5892], ["O", 0.2581, 0.6407, 0.8479], ["Ge", 0.5393, 0.3279, 0.8401], ["O", 0.9929, 0.1095, 0.8671], ["O", 0.6885, 0.9977, 0.6339], ["O", 0.4968, 0.5135, 0.9674], ["O", 0.7913, 0.9791, 0.7318], ["O", 0.5043, 0.0119, 0.9669], ["O", 0.8061, 0.2152, 0.6992], ["O", 0.6409, 0.8137, 0.966], ["Ge", 0.6592, 0.1148, 0.6136], ["O", 0.4805, 0.6757, 0.7327], ["O", 0.0128, 0.6096, 0.8752], ["Ge", 0.1838, 0.4548, 0.8512], ["Ge", 0.98, 0.3745, 0.7096], ["Ge", 0.6806, 0.2375, 0.8936], ["Ge", 0.2886, 0.3306, 0.6559], ["Ge", 0.4395, 0.8524, 0.682], ["O", 0.8133, 0.1801, 0.5911], ["Ge", 0.7134, 0.4011, 0.7218], ["O", 0.2109, 0.3006, 0.6866], ["O", 0.3828, 0.9329, 0.6569], ["O", 0.1658, 0.8192, 0.59], ["Ge", 0.1651, 0.6657, 0.604], ["O", 0.3203, 0.6708, 0.5898], ["O", 0.1983, 0.1482, 0.9109], ["Be", 0.28, 0.621, 0.9158], ["O", 0.9208, 0.046, 0.6792], ["O", 0.4582, 0.3593, 0.6429], ["O", 0.6319, 0.2152, 0.6383], ["O", 0.6565, 0.3229, 0.9665], ["Ge", 0.7303, 0.866, 0.6237], ["O", 0.8352, 0.3527, 0.913], ["O", 0.7899, 0.1568, 0.7687], ["O", 0.0008, 0.0172, 0.7657], ["Ge", 0.2847, 0.0379, 0.8354], ["O", 0.411, 0.1814, 0.6817], ["O", 0.3346, 0.6687, 0.6811], ["O", 0.9952, 0.4779, 0.967]]}, "structure_after_r2scan": {"lattice_angstrom": [[9.228, 5.328, 0.0], [-9.228, 5.328, 0.0], [0.0, 0.0, 49.239]], "sites_fractional": [["Si", 0.0003, 0.4999, 0.556], ["Si", 0.1664, 0.8305, 0.5572], ["Si", 0.0001, 0.0011, 0.5555], ["Si", 0.1659, 0.3306, 0.5565], ["Si", 0.3328, 0.6664, 0.5568], ["Si", 0.3321, 0.1655, 0.5559], ["Si", 0.5017, 0.4993, 0.5569], ["Si", 0.6692, 0.8323, 0.5569], ["Si", 0.5019, 0.0015, 0.5576], ["Si", 0.6664, 0.3344, 0.5559], ["Si", 0.8323, 0.6648, 0.5563], ["Si", 0.8295, 0.1679, 0.5578], ["C", 0.1668, 0.666, 0.543], ["C", 0.3332, 0.9979, 0.5446], ["C", 0.1666, 0.166, 0.5424], ["C", 0.3339, 0.4993, 0.5448], ["C", 0.5011, 0.8333, 0.5448], ["C", 0.4988, 0.3321, 0.5435], ["C", 0.6664, 0.6659, 0.5434], ["C", 0.8323, 0.0014, 0.5442], ["C", 0.6652, 0.1671, 0.5438], ["C", 0.8337, 0.4993, 0.5432], ["C", 0.9997, 0.8322, 0.5444], ["C", 0.9985, 0.3314, 0.5445], ["Si", 0.1669, 0.6669, 0.5054], ["Si", 0.3335, 0.9995, 0.5059], ["Si", 0.1669, 0.1669, 0.5051], ["Si", 0.3338, 0.5001, 0.506], ["Si", 0.5003, 0.8335, 0.5061], ["Si", 0.4998, 0.3333, 0.5055], ["Si", 0.6666, 0.6667, 0.5055], ["Si", 0.8332, 0.0008, 0.5058], ["Si", 0.6665, 0.1669, 0.5056], ["Si", 0.8337, 0.5, 0.5054], ["Si", 0.0001, 0.833, 0.5058], ["Si", 0.9996, 0.3327, 0.5059], ["C", 0.1667, 0.5, 0.4927], ["C", 0.3333, 0.8333, 0.4927], ["C", 0.1667, 1.0, 0.4927], ["C", 0.3333, 0.3333, 0.4927], ["C", 0.5, 0.6667, 0.4927], ["C", 0.5, 0.1667, 0.4927], ["C", 0.6667, 0.5, 0.4927], ["C", 0.8333, 0.8333, 0.4927], ["C", 0.6667, 1.0, 0.4927], ["C", 0.8333, 0.3333, 0.4927], ["C", 0.0, 0.6667, 0.4927], ["C", 0.0, 0.1667, 0.4927], ["Si", 0.1667, 0.5, 0.4543], ["Si", 0.3333, 0.8333, 0.4543], ["Si", 0.1667, 1.0, 0.4543], ["Si", 0.3333, 0.3333, 0.4543], ["Si", 0.5, 0.6667, 0.4543], ["Si", 0.5, 0.1667, 0.4543], ["Si", 0.6667, 0.5, 0.4543], ["Si", 0.8333, 0.8333, 0.4543], ["Si", 0.6667, 1.0, 0.4543], ["Si", 0.8333, 0.3333, 0.4543], ["Si", 0.0, 0.6667, 0.4543], ["Si", 0.0, 0.1667, 0.4543], ["C", 0.1667, 0.6667, 0.4415], ["C", 0.3333, 0.0, 0.4415], ["C", 0.1667, 0.1667, 0.4415], ["C", 0.3333, 0.5, 0.4415], ["C", 0.5, 0.8333, 0.4415], ["C", 0.5, 0.3333, 0.4415], ["C", 0.6667, 0.6667, 0.4415], ["C", 0.8333, 0.0, 0.4415], ["C", 0.6667, 0.1667, 0.4415], ["C", 0.8333, 0.5, 0.4415], ["C", 0.0, 0.8333, 0.4415], ["C", 0.0, 0.3333, 0.4415], ["Si", 0.1667, 0.6667, 0.4031], ["Si", 0.3333, 0.0, 0.4031], ["Si", 0.1667, 0.1667, 0.4031], ["Si", 0.3333, 0.5, 0.4031], ["Si", 0.5, 0.8333, 0.4031], ["Si", 0.5, 0.3333, 0.4031], ["Si", 0.6667, 0.6667, 0.4031], ["Si", 0.8333, 0.0, 0.4031], ["Si", 0.6667, 0.1667, 0.4031], ["Si", 0.8333, 0.5, 0.4031], ["Si", 0.0, 0.8333, 0.4031], ["Si", 0.0, 0.3333, 0.4031], ["C", 1.0, 0.5, 0.3905], ["C", 0.1667, 0.8333, 0.3905], ["C", 0.0, 0.0, 0.3905], ["C", 0.1667, 0.3333, 0.3905], ["C", 0.3333, 0.6667, 0.3905], ["C", 0.3333, 0.1667, 0.3905], ["C", 0.5, 0.5, 0.3905], ["C", 0.6667, 0.8333, 0.3905], ["C", 0.5, 1.0, 0.3905], ["C", 0.6667, 0.3333, 0.3905], ["C", 0.8333, 0.6667, 0.3905], ["C", 0.8333, 0.1667, 0.3905], ["Si", 1.0, 0.5, 0.352], ["Si", 0.1667, 0.8333, 0.352], ["Si", 0.0, 0.0, 0.352], ["Si", 0.1667, 0.3333, 0.352], ["Si", 0.3333, 0.6667, 0.352], ["Si", 0.3333, 0.1667, 0.352], ["Si", 0.5, 0.5, 0.352], ["Si", 0.6667, 0.8333, 0.352], ["Si", 0.5, 1.0, 0.352], ["Si", 0.6667, 0.3333, 0.352], ["Si", 0.8333, 0.6667, 0.352], ["Si", 0.8333, 0.1667, 0.352], ["C", 0.1667, 0.6667, 0.3392], ["C", 0.3333, 0.0, 0.3392], ["C", 0.1667, 0.1667, 0.3392], ["C", 0.3333, 0.5, 0.3392], ["C", 0.5, 0.8333, 0.3392], ["C", 0.5, 0.3333, 0.3392], ["C", 0.6667, 0.6667, 0.3392], ["C", 0.8333, 0.0, 0.3392], ["C", 0.6667, 0.1667, 0.3392], ["C", 0.8333, 0.5, 0.3392], ["C", 0.0, 0.8333, 0.3392], ["C", 0.0, 0.3333, 0.3392], ["H", 0.1667, 0.6667, 0.3175], ["H", 0.3333, 0.0, 0.3175], ["H", 0.1667, 0.1667, 0.3175], ["H", 0.3333, 0.5, 0.3175], ["H", 0.5, 0.8333, 0.3175], ["H", 0.5, 0.3333, 0.3175], ["H", 0.6667, 0.6667, 0.3175], ["H", 0.8333, 0.0, 0.3175], ["H", 0.6667, 0.1667, 0.3175], ["H", 0.8333, 0.5, 0.3175], ["H", 0.0, 0.8333, 0.3175], ["H", 0.0, 0.3333, 0.3175], ["Si", 0.9992, 0.4953, 0.9991], ["Si", 0.161, 0.832, 0.9985], ["Si", 0.0048, 0.0064, 0.9998], ["Si", 0.1674, 0.336, 0.0002], ["Si", 0.3324, 0.6671, 0.0005], ["Si", 0.3375, 0.1669, 0.9986], ["Si", 0.4999, 0.5002, 0.0005], ["Si", 0.664, 0.8306, 0.9989], ["Si", 0.5006, 0.9995, 0.0002], ["Si", 0.6674, 0.3336, 0.9996], ["Si", 0.8327, 0.6696, 0.0005], ["Si", 0.8356, 0.1709, 0.9995], ["C", 0.1637, 0.666, 0.0118], ["C", 0.3301, 0.9968, 0.0121], ["C", 0.1716, 0.1697, 0.0124], ["C", 0.3327, 0.5001, 0.0135], ["C", 0.4997, 0.8336, 0.013], ["C", 0.5001, 0.3331, 0.0126], ["C", 0.6656, 0.6663, 0.0133], ["C", 0.832, 0.9991, 0.0113], ["C", 0.6666, 0.1665, 0.013], ["C", 0.8334, 0.5003, 0.012], ["C", 0.9991, 0.836, 0.013], ["C", 0.0002, 0.3324, 0.014], ["Si", 0.1664, 0.6669, 0.0505], ["Si", 0.3326, 0.9994, 0.0505], ["Si", 0.1686, 0.1678, 0.0507], ["Si", 0.3333, 0.5001, 0.0512], ["Si", 0.5006, 0.834, 0.051], ["Si", 0.5002, 0.3335, 0.0508], ["Si", 0.6669, 0.6672, 0.0511], ["Si", 0.833, 0.9998, 0.0503], ["Si", 0.6673, 0.1671, 0.0509], ["Si", 0.8336, 0.5, 0.0506], ["Si", 0.0005, 0.8344, 0.0509], ["Si", 0.0005, 0.3337, 0.0513], ["C", 0.1667, 0.5, 0.0638], ["C", 0.3333, 0.8333, 0.0638], ["C", 0.1667, 1.0, 0.0638], ["C", 0.3333, 0.3333, 0.0638], ["C", 0.5, 0.6667, 0.0638], ["C", 0.5, 0.1667, 0.0638], ["C", 0.6667, 0.5, 0.0638], ["C", 0.8333, 0.8333, 0.0638], ["C", 0.6667, 1.0, 0.0638], ["C", 0.8333, 0.3333, 0.0638], ["C", 0.0, 0.6667, 0.0638], ["C", 0.0, 0.1667, 0.0638], ["Si", 0.1667, 0.5, 0.1023], ["Si", 0.3333, 0.8333, 0.1023], ["Si", 0.1667, 1.0, 0.1023], ["Si", 0.3333, 0.3333, 0.1023], ["Si", 0.5, 0.6667, 0.1023], ["Si", 0.5, 0.1667, 0.1023], ["Si", 0.6667, 0.5, 0.1023], ["Si", 0.8333, 0.8333, 0.1023], ["Si", 0.6667, 1.0, 0.1023], ["Si", 0.8333, 0.3333, 0.1023], ["Si", 0.0, 0.6667, 0.1023], ["Si", 0.0, 0.1667, 0.1023], ["C", 0.1667, 0.6667, 0.1151], ["C", 0.3333, 0.0, 0.1151], ["C", 0.1667, 0.1667, 0.1151], ["C", 0.3333, 0.5, 0.1151], ["C", 0.5, 0.8333, 0.1151], ["C", 0.5, 0.3333, 0.1151], ["C", 0.6667, 0.6667, 0.1151], ["C", 0.8333, 0.0, 0.1151], ["C", 0.6667, 0.1667, 0.1151], ["C", 0.8333, 0.5, 0.1151], ["C", 0.0, 0.8333, 0.1151], ["C", 0.0, 0.3333, 0.1151], ["Si", 0.1667, 0.6667, 0.1534], ["Si", 0.3333, 0.0, 0.1534], ["Si", 0.1667, 0.1667, 0.1534], ["Si", 0.3333, 0.5, 0.1534], ["Si", 0.5, 0.8333, 0.1534], ["Si", 0.5, 0.3333, 0.1534], ["Si", 0.6667, 0.6667, 0.1534], ["Si", 0.8333, 0.0, 0.1534], ["Si", 0.6667, 0.1667, 0.1534], ["Si", 0.8333, 0.5, 0.1534], ["Si", 0.0, 0.8333, 0.1534], ["Si", 0.0, 0.3333, 0.1534], ["C", 1.0, 0.5, 0.1661], ["C", 0.1667, 0.8333, 0.1661], ["C", 0.0, 0.0, 0.1661], ["C", 0.1667, 0.3333, 0.1661], ["C", 0.3333, 0.6667, 0.1661], ["C", 0.3333, 0.1667, 0.1661], ["C", 0.5, 0.5, 0.1661], ["C", 0.6667, 0.8333, 0.1661], ["C", 0.5, 1.0, 0.1661], ["C", 0.6667, 0.3333, 0.1661], ["C", 0.8333, 0.6667, 0.1661], ["C", 0.8333, 0.1667, 0.1661], ["Si", 1.0, 0.5, 0.2045], ["Si", 0.1667, 0.8333, 0.2045], ["Si", 0.0, 0.0, 0.2045], ["Si", 0.1667, 0.3333, 0.2045], ["Si", 0.3333, 0.6667, 0.2045], ["Si", 0.3333, 0.1667, 0.2045], ["Si", 0.5, 0.5, 0.2045], ["Si", 0.6667, 0.8333, 0.2045], ["Si", 0.5, 1.0, 0.2045], ["Si", 0.6667, 0.3333, 0.2045], ["Si", 0.8333, 0.6667, 0.2045], ["Si", 0.8333, 0.1667, 0.2045], ["C", 0.1667, 0.6667, 0.2174], ["C", 0.3333, 0.0, 0.2174], ["C", 0.1667, 0.1667, 0.2174], ["C", 0.3333, 0.5, 0.2174], ["C", 0.5, 0.8333, 0.2174], ["C", 0.5, 0.3333, 0.2174], ["C", 0.6667, 0.6667, 0.2174], ["C", 0.8333, 0.0, 0.2174], ["C", 0.6667, 0.1667, 0.2174], ["C", 0.8333, 0.5, 0.2174], ["C", 0.0, 0.8333, 0.2174], ["C", 0.0, 0.3333, 0.2174], ["H", 0.1667, 0.6667, 0.2391], ["H", 0.3333, 0.0, 0.2391], ["H", 0.1667, 0.1667, 0.2391], ["H", 0.3333, 0.5, 0.2391], ["H", 0.5, 0.8333, 0.2391], ["H", 0.5, 0.3333, 0.2391], ["H", 0.6667, 0.6667, 0.2391], ["H", 0.8333, 0.0, 0.2391], ["H", 0.6667, 0.1667, 0.2391], ["H", 0.8333, 0.5, 0.2391], ["H", 0.0, 0.8333, 0.2391], ["H", 0.0, 0.3333, 0.2391], ["Ge", 0.8778, 0.1454, 0.8569], ["Ge", 0.2882, 0.9651, 0.6781], ["O", 0.2252, 0.8573, 0.8544], ["O", 0.5951, 0.6938, 0.641], ["Ge", 0.4871, 0.6532, 0.9522], ["Ge", 0.7822, 0.0118, 0.6994], ["O", 0.9509, 0.8807, 0.9233], ["O", 0.2388, 0.6958, 0.7485], ["O", 0.1374, 0.8242, 0.9653], ["Ge", 0.1635, 0.1595, 0.6031], ["O", 0.1548, 0.9423, 0.807], ["Ge", 0.009, 0.3278, 0.9486], ["O", 0.2464, 0.3514, 0.8243], ["O", 0.2281, 0.9584, 0.7496], ["O", 0.9955, 0.3339, 0.8523], ["O", 0.7107, 0.5133, 0.639], ["O", 0.2731, 0.7203, 0.8994], ["O", 0.3416, 0.6658, 0.9677], ["Ge", 0.1847, 0.5239, 0.6601], ["O", 0.5339, 0.1466, 0.9172], ["Be", 0.2018, 0.3068, 0.7168], ["O", 0.2459, 0.3677, 0.8783], ["O", 0.9822, 0.1872, 0.9243], ["O", 0.898, 0.4329, 0.7259], ["O", 0.6792, 0.3651, 0.6859], ["O", 0.5137, 0.509, 0.686], ["O", 0.2852, 0.1426, 0.8577], ["O", 0.3477, 0.8906, 0.7063], ["O", 0.01, 0.0133, 0.5885], ["Ge", 0.5126, 0.1622, 0.9515], ["O", 0.1634, 0.313, 0.5895], ["O", 0.0223, 0.4088, 0.6755], ["O", 0.819, 0.6497, 0.5894], ["O", 0.1593, 0.1411, 0.6375], ["O", 0.0245, 0.2137, 0.7296], ["Ge", 0.2006, 0.6978, 0.8677], ["O", 0.9514, 0.6383, 0.9221], ["O", 0.6153, 0.2023, 0.7395], ["O", 0.7988, 0.0815, 0.8261], ["O", 0.4297, 0.6147, 0.9199], ["Ge", 0.9853, 0.5168, 0.9064], ["O", 0.178, 0.4532, 0.7188], ["O", 0.2598, 0.4381, 0.6416], ["Ge", 0.1613, 0.0225, 0.7752], ["O", 0.6123, 0.878, 0.6868], ["O", 0.3169, 0.162, 0.589], ["Ge", 0.6697, 0.4978, 0.6046], ["O", 0.1581, 0.3364, 0.9673], ["O", 0.8896, 0.8665, 0.6324], ["O", 0.8491, 0.1881, 0.967], ["O", 0.0133, 0.2121, 0.7869], ["Ge", 0.0369, 0.0638, 0.9325], ["Ge", 0.9413, 0.8798, 0.6667], ["Be", 0.855, 0.1446, 0.7989], ["O", 0.8316, 0.6799, 0.9677], ["O", 0.1052, 0.8849, 0.6738], ["Be", 0.6344, 0.0935, 0.7565], ["O", 0.8112, 0.7158, 0.6816], ["O", 0.5173, 0.4977, 0.5902], ["O", 0.1127, 0.4742, 0.9216], ["O", 0.6319, 0.3031, 0.8696], ["Ge", 0.5523, 0.2643, 0.6614], ["O", 0.4988, 0.946, 0.76], ["O", 0.344, 0.3404, 0.7316], ["Ge", 0.3376, 0.8825, 0.7446], ["O", 0.4583, 0.1154, 0.8265], ["O", 0.7378, 0.1062, 0.8806], ["Ge", 0.2007, 0.3174, 0.7902], ["O", 0.6764, 0.8293, 0.5896], ["O", 0.2737, 0.2087, 0.781], ["O", 0.1499, 0.636, 0.6385], ["O", 0.6592, 0.4891, 0.7335], ["O", 0.6672, 0.3454, 0.5893], ["O", 0.2652, 0.4871, 0.7763], ["Ge", 0.9108, 0.0791, 0.7537], ["Ge", 0.2937, 0.5682, 0.7444], ["O", 0.0279, 0.0217, 0.9673], ["Ge", 0.1736, 0.1792, 0.88], ["Ge", 0.505, 0.4919, 0.7224], ["Ge", 0.6545, 0.6036, 0.6632], ["O", 0.3576, 0.1637, 0.9653], ["O", 0.5113, 0.0119, 0.5909], ["Ge", 0.9778, 0.7665, 0.9453], ["O", 0.0106, 0.5097, 0.5892], ["O", 0.2584, 0.6066, 0.8455], ["Ge", 0.5084, 0.2869, 0.8436], ["O", 0.9933, 0.0795, 0.8685], ["O", 0.691, 0.9894, 0.634], ["O", 0.4972, 0.5081, 0.9676], ["O", 0.7812, 0.9454, 0.7314], ["O", 0.5036, 0.0085, 0.967], ["O", 0.8061, 0.1845, 0.6985], ["O", 0.6428, 0.8095, 0.9658], ["Ge", 0.6598, 0.1038, 0.6131], ["O", 0.4752, 0.6333, 0.7344], ["O", 0.0134, 0.5743, 0.8728], ["Ge", 0.1845, 0.421, 0.8496], ["Ge", 0.977, 0.3421, 0.7095], ["Ge", 0.6832, 0.2221, 0.8946], ["Ge", 0.2793, 0.2993, 0.6569], ["Ge", 0.4368, 0.8259, 0.6808], ["O", 0.8132, 0.174, 0.591], ["Ge", 0.7086, 0.3609, 0.7219], ["O", 0.1994, 0.2533, 0.6877], ["O", 0.3819, 0.9082, 0.6559], ["O", 0.1647, 0.8127, 0.5906], ["Ge", 0.163, 0.6576, 0.6041], ["O", 0.3186, 0.6646, 0.59], ["O", 0.1977, 0.1313, 0.9127], ["Be", 0.282, 0.6022, 0.9149], ["O", 0.9212, 0.0191, 0.6794], ["O", 0.4483, 0.3283, 0.644], ["O", 0.6307, 0.204, 0.6375], ["O", 0.6557, 0.3195, 0.9664], ["Ge", 0.722, 0.8506, 0.6238], ["O", 0.8319, 0.3486, 0.9137], ["O", 0.776, 0.1091, 0.7708], ["O", 0.9871, 0.973, 0.7648], ["Ge", 0.2746, 0.0044, 0.8341], ["O", 0.3998, 0.1468, 0.6822], ["O", 0.3283, 0.6428, 0.6813], ["O", 0.9946, 0.4735, 0.9665]]}, "definitions": "The barrier for holes is the channel's valence edge less the insulator's, and that for electrons is the insulator's conduction edge less the channel's. By our own rule, the glass's valence edge passes over one filled level for every 20 anions, which in oxides usually puts it 0.2 to 0.7 eV under the highest, and with nitrogen can put it further. Its conduction edge passes over up to as many empty levels that are spread over fewer than ten atoms.", "run_times": ["r²SCAN and HSE06 on the channel's crystal (8 atoms): 8 s on 16 vCPUs (Intel Xeon).", "melt, quench and vibrations of the glass with PET-MAD, 6 runs (116 atoms): 1,809 to 2,325 s each on 4 vCPUs (AMD EPYC).", "r²SCAN relaxation of the glass in the DFT code, 6 runs (116 atoms): 219 to 314 s each on 16 vCPUs (Intel Xeon).", "levels of the glass in the DFT code, once with HSE06 and twice with dielectric-dependent PBE0, 6 runs (116 atoms): 659 to 885 s each on 16 vCPUs (Intel Xeon).", "melt and quench of the insulator on the channel with PET-MAD, 10 runs (290 atoms): 840 to 2,121 s each on 16 vCPUs (AMD EPYC, Intel Xeon).", "r²SCAN relaxation of the stack in the DFT code, 10 runs (386 atoms): 261 to 732 s each on 16 vCPUs (Intel Xeon)."]}